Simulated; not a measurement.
{"formula": "BaRh2Sn2", "space_group": "P2_1/c", "property": "Bader charges", "method": {"name": "r²SCAN, with Bader's analysis of the density", "program": "our DFT code", "known_error": "In our tests on over 100 crystals, our DFT code's and VASP's mean charges of an element differed by 0.01 e in the median, and by about 0.3 e at most, in perchlorates, where our DFT code's match a calculation with all the electrons."}, "notes": ["Sites are numbered by element in the order of the structure's list, and are given only where an element's atoms differ by 0.05 e or more.", "A Bader charge is not an oxidation state: in a salt it's usually smaller, and in an alloy it also counts how the atoms share the space.", "Our own script averages the atoms' charges, and gives any maximum of the density on a bond between two like atoms of a non-metal or metalloid to those atoms.", "Electrons between the atoms, as in an electride, count as an atom's unless the density has a maximum there.", "The values leave out spin–orbit coupling."], "structure": {"cell": {"a": 9.016, "b": 6.7, "c": 8.512, "beta": 96.54}, "sites": [["Ba", "4e", 0.2318, 0.1046, 0.4945], ["Rh", "4e", 0.1557, 0.662, 0.6627], ["Rh", "4e", 0.3651, 0.5979, 0.3953], ["Sn", "4e", 0.0716, 0.5821, 0.359], ["Sn", "4e", 0.4456, 0.6509, 0.6931]], "relaxed_in": "r²SCAN", "starting_structure": "a calculated one from the Open Quantum Materials Database"}, "values": {"mean_charges_e": {"Ba": 1.33, "Rh": -0.87, "Sn": 0.2}, "charges_of_unlike_sites_e": {"Rh1": -0.91, "Rh2": -0.82}, "mean_basin_volumes_Å3": {"Ba": 28.4, "Rh": 24.0, "Sn": 25.7}}, "ground_state": {"method": "r²SCAN", "program": "our DFT code", "energy_above_hull_meV_per_atom": 6, "magnetic_order": "none"}, "notes_on_the_results": {"notes": ["The remaining notes are on the crystal's structure and ground state.", "The crystal lies 6 meV per atom above another structure of this formula, one built by analogy with a form of BaRh₂Ge₂, in space group I4/mmm."]}, "run_times": {"this_property": ["Our DFT code, r²SCAN single point with Bader charges (20 atoms, 180 k-points): 54 s on 16 vCPUs (Intel Xeon)."]}}